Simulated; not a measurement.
{"formula": "Ti2Au6Al", "space_group": "P4_2/mnm", "property": "optical response and colour of a metal", "method": {"name": "r²SCAN", "program": "dft", "known_error": "In our tests on 21 metals, its reflectance near 633 nm missed the measured one by 4 percentage points in the median, but by 19 to 28 in copper, TiN and AuAl₂, and in an earlier test by 38 in VN."}, "notes": ["The spectrum is that of independent particles, without local fields or spin–orbit coupling. The free electrons' damping isn't calculated, but taken as 0.1 eV. The transitions between bands are smeared by 0.1 eV, and their lifetimes, which would smooth peaks and dips, are left out.", "A reflectance is a flat surface's at normal incidence, and the colour is that of its mirror reflection in daylight. They and ε are means over polarisations. The film is free-standing and has that mean ε, and the sunlight is AM1.5G. The sphere is far smaller than the wavelength, and a value for a range is a mean over photon energy. The dip is the lowest clear local minimum from 390 to 750 nm, and its place is only rough.", "r²SCAN puts the filled d bands of Au too high, so any transitions from them begin too low, in a true metal by some tenths of an eV.", "The lowest plasmon is taken as the first energy at which ε₁ rises through zero with an ε₂ under 2, or under 5 if that zero is sharp. The strongest peak of energy loss can lie far higher. Over 8 eV ε₁ often grazes zero, so the plasmon can be many eV wide, and another zero could have counted. Its energy hasn't been tested against measurement."], "values": {"unscreened_plasma_energy_of_free_electrons_eV": 3.11, "least_unscreened_plasma_energy_over_polarisations_eV": 2.85, "polarisation_of_plasmon_and_onset": "across c", "lowest_plasmon_eV": 10.98, "interband_onset_eV": null, "reflectance_percent": {"450 nm": 46, "550 nm": 43, "633 nm": 45, "650 nm": 46}, "permittivity_at_633_nm": {"ε1": 3.2, "ε2": 14}, "dip_in_reflectance": {"wavelength_nm": 520, "reflectance_percent": 43}, "interband_ε2": {"0.5 eV": 68, "0.75 eV": 49, "1 eV": 34, "1.25 eV": 24, "1.5 eV": 21, "2 eV": 14, "3 eV": 19, "5 eV": 11}, "colour_CIELAB": {"L*": 72, "a*": 3, "b*": -3, "C*": 4}, "sunlight_absorbed_by_an_opaque_piece_percent": 46, "daylight_through_a_10_nm_film_percent": 31, "width_of_hyperbolic_range_eV": 0.0, "absorption_of_a_small_sphere_in_water_um2_per_um3": {"400 to 700 nm": 12, "700 to 1350 nm": 6.3}, "mean_interband_ε2_from_800_to_2500_nm": 37}, "structure": {"cell": {"a": 8.278, "c": 4.401}, "sites": [["Ti", "4f", 0.2971, 0.2971, 0], ["Au", "4g", 0.373, 0.627, 0], ["Au", "8i", 0.0306, 0.6771, 0], ["Al", "2a", 0, 0, 0]], "relaxed_in": "r²SCAN", "starting_structure": "a calculated one from the Alexandria database"}, "ground_state": {"method": "r²SCAN", "program": "dft", "energy_above_hull_meV_per_atom": 59, "magnetic_order": "none"}, "notes_on_the_results": {"notes": ["The free electrons' plasma energy is 3.11 eV (3.2 across c and 2.9 along c). The plasmon is given for light polarised across c, where the crystal conducts best. That polarisation's ε₁ first rises through zero at 1.68 eV, but with an ε₂ of 17 that is too damped to count as a plasmon. The lowest zero that is sharp, or has little loss, is the plasmon at 10.98 eV.", "Up to 8 eV, the mean ε₂ of the transitions between bands has a local peak of 20 at 3.4 eV. For light polarised across c, the ε₂ of the transitions between bands is already over 1 at 0.3 eV, the lowest energy that is looked at, so no onset is given. A clear window, in which it stays under 1 just above the plasmon, is looked for only where the plasmon lies under 5 eV.", "The absorption of a small sphere of it in water has no strong, clear peak between 0.5 and 5 eV, but rises to 48 μm² per μm³ by 5 eV. The sphere's plasmon needs ε₁ near −3.5 and a small ε₂.", "From 1.40 eV to 1.68 eV, ε₁ is negative for one polarisation and positive for another, and that is the widest of several such stretches. But to count as hyperbolic it has to be larger in size than ε₂ in both, and no such range is 0.05 eV wide. Within that stretch it comes nearest at 1.56 eV, where ε is −1.5 + 20i across c and 2.4 + 20i along c."]}, "run_times": {"this_property": ["r²SCAN single point with independent-particle optics (18 atoms, 192 k-points, 96-point k-mesh for the optics, 252 bands, k·p interpolation between the k-points): 2.4 min on 4 vCPUs (Intel Xeon)."]}}